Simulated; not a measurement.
{"formula": "Zn2InF8", "space_group": "P-1", "property": "electric field gradients and quadrupole couplings", "method": {"name": "r²SCAN+rVV10", "program": "dft", "known_error": "In our tests on 74 crystals, none a known magnet or with a U, 83 quadrupole couplings lay typically 10% from the measured ones, but small ones can be far off, and in four salts with nearly degenerate d orbitals Fe's Mössbauer splittings were mostly 1.6 to 3 times too large."}, "notes": ["The gradients are for atoms at rest. Vzz is the tensor's principal value of largest size. A coupling is the size of eQVzz/h, for the isotope's tabulated quadrupole moment Q (Stone, IAEA, INDC(NDS)-0833, 2021). A site's number counts its element's sites in the structure's order.", "Spin–orbit coupling is left out, which can move the gradients at and beside In. In our tests it moved some heavy elements' by next to nothing, and Bi's in Bi₂Se₃ by over half.", "The gradients are those of the magnetic state, whose order, uneven filling of the orbitals or slight distortion can give a site a gradient or an asymmetry that the structure's symmetry forbids. Where it makes a site's atoms differ, the largest is given. An NQR line leaves out the hyperfine field of that order, which would split it.", "The remaining notes are on the crystal's structure and ground state.", "By the formula's charges, its anions' p bands have holes, which r²SCAN+rVV10 tends to spread too far. A real crystal would probably trap those, on single anions or between two, and so have a wider gap.", "r²SCAN+rVV10 can choose the wrong magnetic order, or give one to a crystal that really has none."], "caution": "Some of these results are doubtful; see the notes after them.", "values": {"sites": {"Zn": {"Vzz_1e21_V_per_m2": 2.81, "asymmetry": 0.97, "isotope": "67Zn", "quadrupole_coupling_size_MHz": 8.28, "highest_NQR_line_MHz": 2.2}, "In": {"Vzz_1e21_V_per_m2": -5.97, "asymmetry": 0.96, "Vzz_axis": "at 84° to its shortest bond (to F)", "isotope": "115In", "quadrupole_coupling_size_MHz": 111, "highest_NQR_line_MHz": 17.1}, "F1": {"Vzz_1e21_V_per_m2": 17.0, "asymmetry": 0.08}, "F2": {"Vzz_1e21_V_per_m2": 13.5, "asymmetry": 0.56}, "F3": {"Vzz_1e21_V_per_m2": 13.1, "asymmetry": 0.35}, "F4": {"Vzz_1e21_V_per_m2": -8.14, "asymmetry": 0.77}}}, "structure": {"cell": {"a": 3.216, "b": 4.769, "c": 9.613, "alpha": 97.69, "beta": 92.36, "gamma": 107.57}, "sites": [["Zn", "2i", 0.3043, 0.5431, 0.3584], ["In", "1a", 0, 0, 0], ["F", "2i", 0.1245, 0.2577, 0.1956], ["F", "2i", 0.0868, 0.2502, 0.6846], ["F", "2i", 0.3769, 0.7057, 0.5574], ["F", "2i", 0.3974, 0.757, 0.0605]], "relaxed_in": "r²SCAN+rVV10", "starting_structure": "a calculated one from the Alexandria database"}, "ground_state": {"method": "r²SCAN+rVV10", "program": "dft", "energy_above_hull_meV_per_atom": 111, "magnetic_order": "ferromagnetic", "kind_of_order_is_decided_in_this_method": false}, "notes_on_the_results": {"notes": ["By Löwdin's projections, In's p orbital along the axis of Vzz holds 0.33 electrons, and the two across it 0.31 each on average. These counts move charge from anions to cations, so they compare only between sites with like neighbours, and to about 0.03 electron. In our tests an imbalance of under 0.2 electron followed the gradient poorly.", "Where the asymmetry is near 1, Vzz's sign and axis say little.", "The remaining notes are on the crystal's structure and ground state.", "The crystal's relaxation moved far from the starting structure.", "The magnetic order is undecided, since the lowest states are too close to rank with confidence.", "The gap depends on the order: in r²SCAN+rVV10 and on the same k-points, another state, with opposed spins and no net moment, has a gap that is 0.07 eV wider."]}, "run_times": {"this_property": ["r²SCAN+rVV10 single point with electric field gradients (11 atoms, 280 k-points, spin-polarised): 30 s on 16 vCPUs (AMD EPYC).", "r²SCAN+rVV10 single point (11 atoms, 280 k-points, spin-polarised): 41 s on 16 vCPUs (AMD EPYC).", "Together these used 19 vCPU-minutes."]}}